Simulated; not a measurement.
{"formula": "ZnIn2SnO6", "space_group": "R3", "property": "quasiparticle band gap", "method": {"name": "G₀W₀ from r²SCAN with the DFT code's correction for the incomplete basis and the self-energy's off-diagonal terms, without phonons or spin–orbit coupling, but for the values that name the coupling", "program": "The DFT code, with the basis correction and the off-diagonal terms from", "known_error": "In our tests on 8 compounds of Zn, G₀W₀ from r²SCAN with the basis correction and the self-energy's diagonal alone missed 4 measured band gaps by 0.3 eV on average (by 11% in the median) and by 0.6 at worst, and was too wide in 3 and too narrow in 1. It lay from 0.13 eV below to 1.20 eV above the 4 measured optical gaps, which excitons can lower, and differed from them by 18% in the median. Spin–orbit coupling was included in those tests. This record also has the off-diagonal terms, which usually narrow the gaps of Zn's oxides. With them and with spin–orbit coupling, in 3 compounds of Zn, G₀W₀ from r²SCAN missed 3 measured band gaps by 0.2 eV on average (by 9% in the median) and by 0.3 at worst, and was too wide in 2 and too narrow in 1."}, "notes": ["For the gap with spin–orbit coupling, each band edge is moved as the coupling moves it in r²SCAN.", "Excitons absorb light below this gap: by some tens of meV in a covalent semiconductor, by up to several tenths of an eV in an oxide, and by 1 to 4 eV where molecular ions or separate groups, such as NO₂⁻ or VO₄³⁻, hold them.", "Coordinates of k are in the reciprocal axes of the conventional cell."], "caution": "Some of these results are doubtful; see the notes after them.", "values": {"band_gap_eV": 3.4, "gap_type": "indirect", "valence_top_at": "near k = (0.25, −0.08, 0.33)", "conduction_bottom_at": "Γ", "least_direct_gap_eV": 3.47, "least_direct_gap_at": "Γ", "numerical_error_eV": 0.25, "quasiparticle_weight_at_valence_top": 0.77, "quasiparticle_weight_at_conduction_bottom": 0.83, "gap_between_the_same_states_in_r²SCAN_eV": 1.93, "gap_between_the_same_states_with_bare_exchange_eV": 11.3, "band_gap_with_spin_orbit_eV": 3.4, "least_direct_gap_with_spin_orbit_eV": 3.46}, "structure": {"cell": {"a": 5.398, "c": 14.326}, "sites": [["Zn", "3a", 0, 0, 0], ["In", "3a", 0, 0, 0.2199], ["In", "3a", 0, 0, 0.7235], ["Sn", "3a", 0, 0, 0.5121], ["O", "9b", 0.012, 0.7118, 0.6112], ["O", "9b", 0.0198, 0.3137, 0.1135]], "relaxed_in": "r²SCAN", "starting_structure": "a calculated one from the Alexandria database"}, "ground_state": {"method": "r²SCAN", "program": "dft", "energy_above_hull_meV_per_atom": 40, "band_gap_eV": 1.89, "band_gap_with_spin_orbit_eV": 1.89, "magnetic_order": "none"}, "notes_on_the_results": {"notes": ["In r²SCAN the valence-band top is at a point near k = (0, 0, 0.65), where G₀W₀'s band is too near its own top to tell which is higher.", "On 64 k-points, with the screening and the empty bands cut off at 100 eV, G₀W₀'s gap is an unconverged 3.01 eV between the two states that form the edges with the basis correction, but before the bands mix. Extrapolating the mesh, from 27 and 64 points, changes that by +0.01 eV. The DFT code's own correction for the incomplete basis, taken from two further runs on that finer mesh, one without it and one with it and with the program's own choice of bands and screening cutoff, changes it by +0.47 eV. The self-energy's off-diagonal terms, which let the bands mix, are from one more run on that mesh, and change the gap by −0.08 eV. An edge lies between the mesh's points, where the correction is interpolated. The numerical error is about ±0.25 eV, mostly from the basis. The basis's share of that error isn't measured for this crystal, but is taken as 40% of the correction, and at least 0.25 eV. That of the mixing isn't estimated, and is left out.", "Where r²SCAN mixes Zn's filled 3d levels into the valence top, the off-diagonal terms can undo part of that and raise the top, though no second code has checked by how much.", "The weights Z, the gaps between the same states and any remark on the bands' order are for the states before they mix.", "The compact d levels of Zn converge very slowly with the basis in GW, so where they form a band edge, the gap rests on the DFT code's correction for that basis, and may be off by a few tenths of an eV. Its accuracy isn't established for Zn, where the error may be larger.", "Spin–orbit coupling changes r²SCAN's gap by under 0.02 eV.", "The quasiparticle equation is linearised, but for the off-diagonal terms' effect, which is the difference between its roots with and without them. The weights Z are from the runs without the basis correction.", "The DFT code gives the quasiparticle levels and their correction for the basis, and our own scripts extrapolate them in k-points and interpolate them onto a denser mesh of k-points."]}, "run_times": {"this_property": ["G₀W₀@r²SCAN quasiparticle energies with their ground state, 2 runs (10 atoms, 318 bands, 100 eV screening cutoff): 13 s (3×3×3 k-mesh) and 31 s (4×4×4 k-mesh) on 4 vCPUs (Intel Xeon).", "r²SCAN single point with band energies, 2 runs (10 atoms, 98 k-points): 5 s (bands at 2 k-points) and 11 s (bands at 13 k-points) on 4 vCPUs (Intel Xeon).", "G₀W₀@r²SCAN quasiparticle energies without the basis correction, with their ground state (10 atoms, 4×4×4 k-mesh, 318 bands, 100 eV screening cutoff): 50 s on 4 vCPUs (Intel Xeon).", "G₀W₀@r²SCAN quasiparticle energies with the basis correction, with their ground state (10 atoms, 4×4×4 k-mesh, 216 bands, 100 eV screening cutoff): 61 s on 4 vCPUs (Intel Xeon).", "G₀W₀@r²SCAN quasiparticle energies with the basis correction and off-diagonal terms, with their ground state (10 atoms, 4×4×4 k-mesh, 216 bands, 100 eV screening cutoff): 71 s on 4 vCPUs (Intel Xeon).", "r²SCAN+SOC single point with band energies (10 atoms, 98 k-points, with a search for the band edges over many further k-points): 35 s on 4 vCPUs (Intel Xeon 6975P-C).", "Together these used 18 vCPU-minutes."]}}